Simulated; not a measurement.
{"formula": "Mg2HgCdS4", "space_group": "I-42m", "property": "effective masses", "method": {"name": "r²SCAN without spin–orbit coupling or phonons, as the bare bands' conductivity masses, averaged over each edge's carriers at 300 K", "program": "The DFT code and BoltzTraP2 26.3.1", "known_error": "In our tests against HSE06 with spin–orbit coupling, r²SCAN's mean masses were 8% off for the electrons of 12 semiconductors and 13% off for the holes of nine, which were mostly too light."}, "notes": ["A carrier's mass is the harmonic mean over directions.", "The distance to the next band is the least at one k-point, among the states within 0.1 eV of the edge.", "Spin–orbit coupling on its heavy atoms can change the masses markedly.", "Spin–orbit coupling splits a degenerate valence top, and can make the holes' density-of-states mass lighter.", "The remaining notes are on the crystal's structure and ground state.", "The gap in r²SCAN is typically 20 to 30% too narrow, by our tests."], "structure": {"cell": {"a": 5.798, "c": 11.477}, "sites": [["Mg", "4d", 0, 0.5, 0.25], ["Hg", "2a", 0, 0, 0], ["Cd", "2b", 0, 0, 0.5], ["S", "8i", 0.2479, 0.2479, 0.3674]], "relaxed_in": "r²SCAN", "starting_structure": "a calculated one from the Alexandria database"}, "values": {"electron_mass_mₑ": 0.23, "electron_masses_by_direction_mₑ": {"in the ab plane": 0.22, "along c": 0.25}, "electron_density_of_states_mass_mₑ": 0.22, "effective_density_of_conduction_states_at_300_K_per_cm3": 2.6e+18, "conduction_bottom_at": "Γ", "distance_to_the_next_conduction_band_eV": 2.11, "hole_mass_mₑ": 1.1, "hole_masses_by_direction_mₑ": {"in the ab plane": 0.99, "along c": 1.4}, "hole_density_of_states_mass_mₑ": 2.0, "effective_density_of_valence_states_at_300_K_per_cm3": 7.3e+19, "valence_top_at": "Γ", "distance_to_the_next_valence_band_eV": 0.0}, "ground_state": {"method": "r²SCAN", "program": "dft", "energy_above_hull_meV_per_atom": 27, "magnetic_order": "none"}, "notes_on_the_results": {"notes": ["Two bands meet at the valence top."]}, "run_times": {"this_property": ["r²SCAN single point with band energies, 3 runs (8 atoms, 75 k-points): from 10 s (bands at 30 k-points) to 21 s (bands at 147 k-points) on 4 vCPUs (AMD EPYC), summing to 49 s.", "r²SCAN single point with band energies, 3 runs (8 atoms, 75 k-points): from 14 s to 17 s (both of those: bands at 320 k-points) on 16 vCPUs, summing to 46 s.", "BoltzTraP2, band interpolation and Boltzmann transport (8 atoms, 4 bands, 532 irreducible k-points): 13 s on 4 vCPUs (AMD EPYC).", "Together these used 16 vCPU-minutes."]}}